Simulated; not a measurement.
{"material": "amorphous Sc₀.₇Be₀.₃O₀.₈₂N₀.₃₅ on GaN", "family": "amorphous insulators on GaN and silicon carbide", "design": {"channel": "GaN", "host": "Sc", "guest": "Be", "share": 0.3, "nitrogen": 0.3}, "what": "one cell of amorphous Sc₀.₇Be₀.₃O₀.₈₂N₀.₃₅", "formula": "Be17Sc40N20O47", "method": "Quenched from the melt with the learned potential PET-MAD, which also gave the vibrations, and relaxed with its cell in r²SCAN (our DFT code). The gap with vibrations is from one snapshot, so its difference from the gap at rest is noisy. A gap is at Γ. It passes over one filled level for every 20 anions, and up to as many empty ones that are spread over fewer than ten atoms. The optical permittivity is from r²SCAN in VASP.", "check_against_measurements": {"summary": "Barriers for holes were compared with 18 photoemission values from three groups, mostly of simple oxides on GaN. A change of insulator within one group's values was 0.63 eV off, against 1.03 eV for predicting no change, but among the metal oxides alone it was hardly better than predicting no change. Barriers for electrons failed the same check (1.6 eV off, no better than no change), and oxynitrides, the interface's own dipole and the other properties are unchecked.", "properties": {"barrier for holes": {"bar": "missed, with an error in a change of 0.63 eV, where 0.5 was allowed and predicting no change gives 1.03", "least_change_taken_as_resolved": "0.65 eV"}}, "failed": {"barrier for electrons": "an error in a change of 1.63 eV, against a bar of 0.50 and 1.60 for predicting no change"}}, "known_limit": "Against 12 measured cases on GaN and SiC, ten of this method's conduction edges were within about 0.8 eV, as often high as low. MgO's was about 3 eV too low, and that of an oxide of Al and Ti 1.5 eV too high. So a change in the barrier for electrons between insulators was no better than predicting none.", "caveats": ["By our own rule, a cell is partly crystallised if its cations' strongest Bragg peak is over half a perfect crystal's. Glassy ones have 0.15 to 0.4 of it, and some lie between.", "The hybrid's gaps of these glasses can miss those of real films by about 2 eV either way. Silica's is 9.9 eV against a measured 8.9 (Afanas'ev and Stesmans, 2000), and MgO's barriers on GaN are 2.3 eV for holes and 0.1 for electrons, against a measured 1.2 and 2.8 (Supardan and colleagues, 2019)."], "quench_ps": 14.7, "partly_crystallised": false, "gap_ev": {"r2scan": 3.15, "hse06": 4.106, "dielectric_dependent_pbe0": 4.503, "dielectric_dependent_pbe0_with_vibrations": 4.114}, "cations": {"Be": {"anions_around": 3.529, "median_bond_angstrom": 1.657}, "Sc": {"anions_around": 5.725, "median_bond_angstrom": 2.138}}, "largest_force_left_ev_angstrom": 0.059, "structure_from_learned_potential": {"lattice_angstrom": [[11.239, 0.0, 0.0], [0.0, 11.239, 0.0], [0.0, 0.0, 11.239]], "sites_fractional": [["O", 0.1034, 0.0098, 0.7736], ["Sc", 0.1553, 0.3854, 0.2839], ["N", 0.2382, 0.2271, 0.333], ["Sc", 0.2563, 0.5099, 0.595], ["Sc", 0.239, 0.588, 0.1082], ["Sc", 0.8836, 0.301, 0.3048], ["Be", 0.6614, 0.5918, 0.677], ["O", 0.7525, 0.743, 0.4079], ["O", 0.5546, 0.7717, 0.209], ["O", 0.2235, 0.1686, 0.0397], ["Sc", 0.4386, 0.9813, 0.4279], ["Sc", 0.3486, 0.2362, 0.4794], ["Sc", 0.7551, 0.7921, 0.2059], ["Sc", 0.9525, 0.3829, 0.9505], ["O", 0.5992, 0.9703, 0.7021], ["O", 0.2827, 0.9131, 0.0478], ["Be", 0.2542, 0.2889, 0.6933], ["Sc", 0.1445, 0.6576, 0.3687], ["Be", 0.3045, 0.797, 0.9712], ["O", 0.2383, 0.4023, 0.9472], ["O", 0.0974, 0.5752, 0.2192], ["Sc", 0.3123, 0.1457, 0.1952], ["Be", 0.9584, 0.0017, 0.215], ["Sc", 0.0432, 0.1633, 0.0884], ["Be", 0.9002, 0.2031, 0.8022], ["Sc", 0.4459, 0.7017, 0.351], ["Sc", 0.6661, 0.0993, 0.8323], ["Sc", 0.9286, 0.5609, 0.1537], ["O", 0.4462, 0.7818, 0.9638], ["O", 0.9469, 0.0044, 0.0701], ["Sc", 0.913, 0.7121, 0.6909], ["O", 0.6431, 0.6313, 0.9701], ["Be", 0.7219, 0.4527, 0.1638], ["N", 0.3258, 0.8932, 0.761], ["O", 0.5849, 0.4251, 0.1161], ["O", 0.4782, 0.8191, 0.4841], ["O", 0.9142, 0.4477, 0.5912], ["Be", 0.9063, 0.1511, 0.502], ["N", 0.2582, 0.1856, 0.8034], ["N", 0.6195, 0.2041, 0.6861], ["N", 0.5139, 0.4196, 0.8752], ["O", 0.4507, 0.2232, 0.1074], ["Sc", 0.7594, 0.2925, 0.6168], ["Sc", 0.819, 0.6221, 0.9303], ["Sc", 0.9375, 0.9994, 0.6817], ["Sc", 0.7379, 0.5631, 0.3839], ["N", 0.8171, 0.4451, 0.055], ["Sc", 0.5801, 0.2785, 0.2337], ["O", 0.9606, 0.0229, 0.4814], ["O", 0.4082, 0.5731, 0.0381], ["O", 0.1308, 0.4839, 0.455], ["N", 0.4937, 0.0314, 0.9446], ["O", 0.9914, 0.6661, 0.501], ["O", 0.4905, 0.2925, 0.383], ["Sc", 0.2254, 0.8911, 0.2227], ["Sc", 0.0401, 0.315, 0.5984], ["O", 0.0042, 0.2509, 0.4294], ["Sc", 0.5014, 0.4541, 0.4683], ["Be", 0.042, 0.6967, 0.9499], ["Sc", 0.5168, 0.3533, 0.7097], ["O", 0.8272, 0.8559, 0.6106], ["N", 0.3842, 0.9802, 0.2525], ["O", 0.8792, 0.7277, 0.0818], ["O", 0.6181, 0.0193, 0.481], ["Sc", 0.6505, 0.8461, 0.5768], ["O", 0.0682, 0.8514, 0.6093], ["Be", 0.8506, 0.4692, 0.721], ["O", 0.1092, 0.0342, 0.2323], ["O", 0.8735, 0.9071, 0.2754], ["O", 0.2429, 0.9759, 0.4821], ["N", 0.0097, 0.5548, 0.9533], ["O", 0.4229, 0.0946, 0.5712], ["O", 0.1, 0.6465, 0.7072], ["Sc", 0.3923, 0.7267, 0.6289], ["O", 0.3341, 0.5965, 0.7442], ["N", 0.6357, 0.4668, 0.5912], ["N", 0.9602, 0.7841, 0.8555], ["Sc", 0.2641, 0.0429, 0.66], ["Be", 0.1986, 0.2668, 0.925], ["O", 0.2894, 0.7107, 0.2518], ["N", 0.9226, 0.1859, 0.6497], ["Be", 0.1007, 0.7124, 0.5873], ["O", 0.225, 0.7287, 0.5237], ["O", 0.9004, 0.1436, 0.2213], ["N", 0.1914, 0.7095, 0.9494], ["O", 0.2914, 0.4341, 0.1853], ["Sc", 0.9183, 0.8458, 0.4393], ["Sc", 0.499, 0.8792, 0.8187], ["Be", 0.1643, 0.8611, 0.4926], ["O", 0.7016, 0.9162, 0.0749], ["Sc", 0.8651, 0.9069, 0.9534], ["Be", 0.9752, 0.5219, 0.4787], ["Be", 0.1125, 0.139, 0.82], ["Be", 0.5669, 0.0846, 0.614], ["O", 0.1601, 0.3996, 0.7086], ["N", 0.7907, 0.5986, 0.7473], ["N", 0.6694, 0.1948, 0.007], ["Sc", 0.1722, 0.539, 0.8439], ["Be", 0.5337, 0.151, 0.0181], ["O", 0.7412, 0.5986, 0.2081], ["N", 0.838, 0.0476, 0.8341], ["Sc", 0.3137, 0.0497, 0.9222], ["N", 0.8272, 0.3492, 0.8077], ["N", 0.033, 0.2204, 0.9064], ["Sc", 0.5636, 0.6075, 0.1264], ["Sc", 0.1187, 0.1068, 0.4071], ["O", 0.0989, 0.8312, 0.3634], ["Be", 0.6883, 0.1075, 0.3993], ["Sc", 0.4918, 0.9049, 0.098], ["O", 0.9078, 0.4966, 0.3538], ["O", 0.723, 0.3775, 0.2849], ["Sc", 0.6819, 0.3693, 0.9472], ["Sc", 0.1398, 0.824, 0.791], ["O", 0.0241, 0.3345, 0.1676], ["O", 0.1898, 0.1967, 0.577], ["Sc", 0.7587, 0.0838, 0.1228], ["Sc", 0.4046, 0.3923, 0.0279], ["Sc", 0.4896, 0.6039, 0.8678], ["O", 0.552, 0.5625, 0.3309], ["N", 0.5624, 0.7145, 0.7038], ["O", 0.6528, 0.1164, 0.2647], ["O", 0.3904, 0.5924, 0.4931], ["O", 0.7811, 0.198, 0.4508], ["N", 0.368, 0.3664, 0.6]]}, "structure_after_r2scan": {"lattice_angstrom": [[11.298, 0.058, 0.096], [0.058, 11.315, 0.076], [0.096, 0.076, 11.048]], "sites_fractional": [["O", 0.1036, 0.0089, 0.7711], ["Sc", 0.1514, 0.386, 0.2817], ["N", 0.2376, 0.2285, 0.3312], ["Sc", 0.2549, 0.5109, 0.5949], ["Sc", 0.2425, 0.597, 0.1106], ["Sc", 0.8822, 0.3008, 0.303], ["Be", 0.6609, 0.5896, 0.6767], ["O", 0.7507, 0.7401, 0.4117], ["O", 0.557, 0.7711, 0.2132], ["O", 0.2238, 0.1713, 0.0405], ["Sc", 0.4446, 0.9813, 0.4235], ["Sc", 0.3499, 0.2365, 0.477], ["Sc", 0.7528, 0.7896, 0.2133], ["Sc", 0.9549, 0.3831, 0.9547], ["O", 0.5999, 0.9693, 0.704], ["O", 0.26, 0.9149, 0.0393], ["Be", 0.2522, 0.2878, 0.6911], ["Sc", 0.1425, 0.6597, 0.367], ["Be", 0.3001, 0.8006, 0.9694], ["O", 0.2419, 0.3971, 0.9431], ["O", 0.0957, 0.5788, 0.2173], ["Sc", 0.3152, 0.1478, 0.1937], ["Be", 0.9575, 0.0035, 0.2174], ["Sc", 0.0443, 0.1616, 0.0885], ["Be", 0.9048, 0.2081, 0.8033], ["Sc", 0.4438, 0.7025, 0.3523], ["Sc", 0.6657, 0.0955, 0.8334], ["Sc", 0.9282, 0.5606, 0.1558], ["O", 0.441, 0.787, 0.9713], ["O", 0.9498, 0.0026, 0.0715], ["Sc", 0.9152, 0.7103, 0.6899], ["O", 0.6417, 0.6387, 0.9698], ["Be", 0.721, 0.456, 0.1667], ["N", 0.3256, 0.8877, 0.7583], ["O", 0.5872, 0.427, 0.1166], ["O", 0.4793, 0.8196, 0.4829], ["O", 0.9134, 0.4475, 0.5903], ["Be", 0.9085, 0.1526, 0.5027], ["N", 0.2573, 0.1821, 0.8014], ["N", 0.6195, 0.203, 0.685], ["N", 0.5184, 0.4224, 0.8741], ["O", 0.4513, 0.228, 0.1055], ["Sc", 0.7607, 0.2921, 0.6181], ["Sc", 0.8164, 0.6203, 0.9318], ["Sc", 0.9361, 0.9984, 0.6849], ["Sc", 0.7363, 0.5596, 0.3898], ["N", 0.8159, 0.4476, 0.0546], ["Sc", 0.5842, 0.2777, 0.2296], ["O", 0.9623, 0.0247, 0.4821], ["O", 0.4102, 0.574, 0.0384], ["O", 0.1287, 0.4836, 0.4545], ["N", 0.4929, 0.033, 0.9462], ["O", 0.9927, 0.666, 0.5001], ["O", 0.4886, 0.2945, 0.378], ["Sc", 0.2237, 0.8949, 0.2199], ["Sc", 0.0409, 0.3159, 0.5968], ["O", 0.004, 0.2518, 0.4274], ["Sc", 0.5001, 0.453, 0.4657], ["Be", 0.0425, 0.6931, 0.9487], ["Sc", 0.5147, 0.3514, 0.7095], ["O", 0.8283, 0.8553, 0.6118], ["N", 0.3863, 0.9795, 0.2459], ["O", 0.8763, 0.7284, 0.0848], ["O", 0.6215, 0.0173, 0.4816], ["Sc", 0.6522, 0.8432, 0.5762], ["O", 0.0674, 0.8489, 0.608], ["Be", 0.8492, 0.4688, 0.7205], ["O", 0.1072, 0.0366, 0.2351], ["O", 0.8692, 0.9108, 0.2781], ["O", 0.2431, 0.975, 0.4804], ["N", 0.0096, 0.5534, 0.9535], ["O", 0.4248, 0.0931, 0.5683], ["O", 0.103, 0.6439, 0.7062], ["Sc", 0.3904, 0.7269, 0.6295], ["O", 0.3346, 0.5948, 0.7454], ["N", 0.6359, 0.4668, 0.5884], ["N", 0.9611, 0.7821, 0.8547], ["Sc", 0.2658, 0.0408, 0.6583], ["Be", 0.2003, 0.2647, 0.9222], ["O", 0.2886, 0.7142, 0.2508], ["N", 0.9242, 0.1863, 0.651], ["Be", 0.102, 0.7122, 0.586], ["O", 0.2257, 0.7293, 0.5201], ["O", 0.8993, 0.1452, 0.2192], ["N", 0.1912, 0.7069, 0.9498], ["O", 0.2892, 0.4383, 0.185], ["Sc", 0.9208, 0.8497, 0.4409], ["Sc", 0.4972, 0.8772, 0.8191], ["Be", 0.1654, 0.861, 0.4905], ["O", 0.7001, 0.916, 0.0787], ["Sc", 0.8674, 0.9015, 0.9603], ["Be", 0.9763, 0.5223, 0.4773], ["Be", 0.1131, 0.1366, 0.8176], ["Be", 0.5679, 0.0821, 0.6126], ["O", 0.1586, 0.398, 0.7086], ["N", 0.7893, 0.598, 0.7459], ["N", 0.6682, 0.1935, 0.0092], ["Sc", 0.173, 0.5367, 0.8456], ["Be", 0.5324, 0.1526, 0.0175], ["O", 0.7397, 0.5973, 0.2102], ["N", 0.8354, 0.0402, 0.8382], ["Sc", 0.312, 0.0507, 0.9255], ["N", 0.8288, 0.3491, 0.8088], ["N", 0.0333, 0.2189, 0.9047], ["Sc", 0.5635, 0.6079, 0.1285], ["Sc", 0.1202, 0.1078, 0.41], ["O", 0.0983, 0.8331, 0.3615], ["Be", 0.6932, 0.1066, 0.4015], ["Sc", 0.5029, 0.9059, 0.0996], ["O", 0.9078, 0.4967, 0.3528], ["O", 0.7219, 0.3781, 0.2884], ["Sc", 0.6843, 0.3674, 0.9475], ["Sc", 0.1391, 0.8235, 0.7913], ["O", 0.022, 0.3356, 0.163], ["O", 0.1903, 0.1974, 0.5764], ["Sc", 0.7603, 0.0811, 0.1225], ["Sc", 0.4028, 0.3949, 0.0293], ["Sc", 0.4895, 0.605, 0.8672], ["O", 0.5511, 0.5637, 0.3303], ["N", 0.5609, 0.7151, 0.7057], ["O", 0.6552, 0.1166, 0.267], ["O", 0.3907, 0.5919, 0.4946], ["O", 0.7835, 0.1969, 0.452], ["N", 0.3662, 0.3652, 0.5994]]}, "run_times": ["r²SCAN and HSE06 on the channel's crystal in our DFT code (4 atoms): 11 s on 16 vCPUs (Intel Xeon).", "melt, quench and vibrations of the glass with PET-MAD, 6 runs (124 atoms): 1,016 to 3,190 s each on 4 vCPUs (AMD EPYC, Intel Xeon).", "r²SCAN relaxation of the glass in our DFT code, 6 runs (124 atoms): 239 to 608 s each on 16 vCPUs (Intel Xeon).", "levels of the glass in our DFT code, once with HSE06 and twice with dielectric-dependent PBE0, 6 runs (124 atoms): 340 to 691 s each on 16 vCPUs (Intel Xeon).", "melt and quench of the insulator on the channel with PET-MAD, 10 runs (304 atoms): 1,452 to 1,900 s each on 16 vCPUs (AMD EPYC).", "r²SCAN relaxation of the stack in our DFT code, 10 runs (394 atoms): 352 to 1,134 s each on 16 vCPUs (Intel Xeon)."]}